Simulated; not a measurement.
{"formula": "CaY2PtO6", "space_group": "P2_1/c", "property": "electronic permittivity and Born charges", "method": {"name": "HSE06 perturbation theory, with the ions held, on the structure from r²SCAN", "program": "dft", "known_error": "In our tests of HSE06 on 19 crystals without moments, the electronic permittivity was typically 2% from the measured one, and at worst 35% too low."}, "notes": ["The indices and the reflectance, at normal incidence, hold well below the gap and above the vibrations, and the polarisability is by Clausius and Mossotti's relation. A single permittivity is a mean over directions, and the single index and the reflectance follow from the mean electronic permittivity. The principal indices are listed lowest first, and the birefringence is their spread.", "Tensors have x along a and y in the plane of a and b, and a Born tensor is that of the atom at its site's listed position, with a row for each direction of the field. An element's sites are numbered in the structure's order.", "The structure's stability wasn't tested in HSE06.", "The values leave out spin–orbit coupling.", "The remaining notes are on the crystal's structure and ground state.", "In our tests on compounds of Rh, Ir, Pd, Pt or Au with oxygen or a halogen, the gap in r²SCAN was typically 30 to 50% narrower than HSE06's, which may itself be too wide."], "structure": {"cell": {"a": 5.464, "b": 5.833, "c": 9.645, "beta": 124.56}, "sites": [["Ca", "2a", 0, 0, 0], ["Y", "4e", 0.2663, 0.0662, 0.7436], ["Pt", "2d", 0.5, 0, 0.5], ["O", "4e", 0.1279, 0.0734, 0.2694], ["O", "4e", 0.2555, 0.6775, 0.0589], ["O", "4e", 0.4121, 0.2095, 0.0812]], "relaxed_in": "r²SCAN", "starting_structure": "a guess, made by putting other elements into a known structure and scaling its cell"}, "values": {"electronic_permittivity": 4.38, "refractive_index": 2.09, "principal_refractive_indices": [2.06, 2.099, 2.119], "birefringence": 0.058, "reflectance_below_the_gap": 0.125, "electronic_polarisability_Å3_per_formula_unit": 16.0, "electronic_permittivity_tensor": [[4.41, 0, -0.02], [0, 4.49, 0], [-0.02, 0, 4.25]], "born_charges_e": [{"site": "Ca", "mean": 2.68, "tensor": [[2.58, -0.26, 0.35], [0.16, 2.91, 0.09], [-0.26, 0.24, 2.54]]}, {"site": "Y", "mean": 3.87, "tensor": [[4.0, -0.15, -0.29], [-0.32, 4.07, 0.1], [0.08, 0.5, 3.56]]}, {"site": "Pt", "mean": 2.77, "tensor": [[2.88, -0.18, 0.13], [-0.25, 2.69, -0.09], [0.02, 0.11, 2.72]]}, {"site": "O1", "mean": -2.18, "tensor": [[-2.23, -0.37, -0.48], [-0.41, -1.79, 0.4], [-0.46, 0.25, -2.54]]}, {"site": "O2", "mean": -2.19, "tensor": [[-2.58, 0.44, 0.22], [0.4, -2.14, -0.05], [0.27, 0.03, -1.84]]}, {"site": "O3", "mean": -2.22, "tensor": [[-1.92, -0.4, 0.32], [-0.29, -2.93, 0.62], [0.23, 0.64, -1.81]]}]}, "ground_state": {"method": "r²SCAN", "program": "dft", "energy_above_hull_meV_per_atom": 67, "magnetic_order": "none"}, "run_times": {"this_property": ["HSE06 single point (20 atoms, 24 k-points): 30 s on 16 vCPUs (Intel Xeon).", "HSE06 DFPT permittivity and Born charges with their ground state (20 atoms, 24 k-points, further k-points of its own for the field's response): 2.9 min on 16 vCPUs (Intel Xeon).", "Together these used 54 vCPU-minutes."]}}